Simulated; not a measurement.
{"material": "amorphous SiO₂/largely crystalline HfO₂ with an oxide layer of 75% Zr and 25% Y", "family": "dipole layers between amorphous silica and largely crystalline hafnia", "design": {"dopant": "Y", "codopant": "Zr", "share": 75}, "added_cations_1e14_per_cm2": {"Y": 1.81, "Zr": 5.44}, "method": "Learned potentials made this structure. NEP89 quenched the two films, and PET-MAD relaxed them, and then, with every mass set to 25 u, melted the middle of the stack at 5000 K, held it at 3200 K for 4.5 ps, cooled it to 1400 K in 9 ps and then to 100 K, and relaxed it. r²SCAN at 500 eV (PAW, Γ point, dipole correction) then relaxed it for up to 12 steps, towards 0.12 eV/Å. Atoms tagged 0 stayed where the potentials put them, and those tagged 2 moved as one body. The undoped stacks' and crystalline oxides' values were calculated beforehand in the DFT code, with the same PAW files. A threshold shift is the vacuum step of a blank, which is the same stack with a layer of HfO₂, less this stack's.", "check_against_measurements": "This method missed its check: for six elements, differences between mean shifts were 0.32 V off, where 0.25 was allowed and predicting no change gives 0.44. That supports a large change's direction, and not its size. The other quantities are unchecked. Measured with Y alone, in other stacks: −0.14 V for 0.1 nm of its oxide, and −0.22 V for 0.7 nm (Zheng et al., IEEE Transactions on Electron Devices, 2022). No measured shift was compared for Zr.", "limits": "There is no silicon channel, gate metal or fixed charge, and the layer was put at the interface by hand. The potentials have no explicit long-range electrostatics. PET-MAD's energies favour large dipoles more than r²SCAN's do, so it probably exaggerates differences between layers. The slab's free faces can set its gap. The melt's height is fixed by an assumed volume for each oxide, which the added thickness mostly repeats.", "note": "This is one small glass. Its step scatters from glass to glass by 0.6 to 1.2 V, depending on the layer, so only the mean of many is a prediction. A state's shares are as the DFT code divides it among the atoms, and another division would give other shares.", "zero_of_the_shifts": "The blank only adds HfO₂ to HfO₂, which should shift nothing, yet its vacuum step lies 0.26 ± 0.05 V from that of the stack with no layer, for an unknown cause. So the zero of these shifts is unsure by about that much, and those from the blank were mostly more negative than the measured ones. This layer's mean shift is negative from the blank and positive from the stack with no layer, so the calculation doesn't show which way it moves a threshold.", "threshold_shift_of_all_cells_V": {"mean": -0.12, "standard_error": 0.061, "cells": 127, "mean_from_the_stack_with_no_layer": 0.141}, "r2SCAN": {"vacuum_step_hafnia_less_silica_eV": -1.707, "slab_gap_eV": 4.244, "highest_filled_state_shares": {"O": 0.95, "Si": 0.0, "Hf": 0.03, "Zr": 0.0, "Y": 0.02}, "lowest_empty_state_shares": {"O": 0.38, "Si": 0.0, "Hf": 0.61, "Zr": 0.0, "Y": 0.0}, "threshold_shift_V": -0.296, "largest_force_left_eV_per_angstrom": 0.113, "dopants": {"Y": {"effective_coordination_number": 5.79, "oxygen_bond_angstrom": 2.317, "share_of_its_oxygens_on_Si": 0.54, "share_of_its_oxygens_on_Hf": 0.54}, "Zr": {"effective_coordination_number": 4.83, "oxygen_bond_angstrom": 2.048, "share_of_its_oxygens_on_Si": 0.58, "share_of_its_oxygens_on_Hf": 0.38}}, "Si_O_Si_bridges": 39, "oxygens_on_one_Si": 18, "O_O_bonds": 0}, "structure_from_the_learned_potentials": {"cell_angstrom": [10.5, 10.5, 30.0], "elements": "O O Si O Si Si Si O O O O Si O O O O O O O Si O Si O Si O Si Si O O Si O Si O O O O O Si O O Si O Si Si O O Si O O O O Si Si O O O Si O Si O O O O O O O O Si O Si Si O Hf O O Hf O Hf O O Hf O Hf O O O O O Hf Hf O O Hf O O O O Hf O O Hf O O O O O O O Hf Hf O O O O Hf O Hf O Hf Hf O O Hf Hf Hf O O Hf O O Hf O Hf O O O O Hf O Hf O O O O O O O Zr Zr O Zr O Y O O O O O O O O Zr Y Zr O Zr O", "tags": "01110001101101101001010101101101101111000100010111111011000110001001110122111111122221211221121121211211112212212122222112221121222221112211212111111111111111111111111", "positions_angstrom": [[1.367, 3.552, 9.273], [8.342, 6.602, 17.589], [6.732, 5.086, 9.804], [5.009, 7.054, 13.034], [2.68, 0.043, 7.478], [1.785, 3.06, 7.777], [7.221, 2.867, 6.162], [8.71, 0.166, 17.674], [5.712, 6.029, 10.629], [1.906, 1.447, 7.71], [6.484, 0.266, 11.394], [4.035, 3.065, 12.664], [5.672, 4.278, 8.865], [3.488, 9.778, 12.757], [6.706, 8.223, 11.367], [3.459, 10.0, 8.824], [10.435, 5.924, 13.25], [0.466, 3.497, 6.852], [2.461, 7.602, 8.804], [7.159, 4.671, 15.145], [6.526, 1.433, 5.761], [1.952, 9.269, 12.799], [8.234, 2.994, 7.514], [7.403, 9.58, 10.834], [9.153, 5.465, 6.784], [5.362, 7.336, 11.503], [7.324, 10.183, 15.286], [6.089, 9.77, 6.995], [8.962, 9.407, 11.268], [1.82, 3.635, 16.163], [8.081, 5.749, 9.102], [10.366, 10.086, 10.796], [0.174, 3.4, 11.613], [5.876, 3.805, 6.375], [0.002, 1.478, 13.378], [1.074, 10.208, 11.85], [2.867, 2.918, 11.512], [1.579, 3.796, 10.917], [10.291, 7.312, 8.097], [7.688, 7.738, 7.572], [4.943, 3.433, 7.685], [8.273, 2.276, 12.387], [8.811, 6.591, 7.905], [9.366, 3.856, 6.632], [3.839, 0.305, 6.33], [4.043, 8.116, 10.892], [5.399, 0.698, 6.727], [1.838, 5.319, 11.499], [1.459, 9.427, 14.359], [4.093, 1.895, 13.832], [3.886, 7.796, 15.864], [10.201, 5.634, 14.84], [7.033, 3.292, 12.242], [5.242, 8.067, 8.785], [7.379, 4.128, 10.925], [6.059, 5.809, 15.44], [3.756, 8.474, 9.356], [8.5, 3.417, 5.242], [6.584, 8.789, 8.162], [1.882, 2.018, 15.853], [1.574, 7.818, 12.158], [1.533, 9.385, 7.181], [3.312, 3.668, 7.475], [7.314, 9.8, 9.211], [6.306, 9.98, 14.044], [0.505, 9.265, 9.574], [5.182, 1.82, 7.917], [9.851, 2.07, 12.022], [4.051, 4.524, 13.236], [1.427, 6.324, 12.732], [1.046, 8.33, 8.36], [9.954, 1.152, 10.664], [8.339, 9.629, 23.223], [4.841, 0.565, 24.751], [10.324, 0.98, 19.704], [8.308, 0.067, 19.595], [1.308, 9.291, 20.987], [1.241, 10.211, 19.0], [7.128, 6.44, 20.155], [6.444, 9.454, 19.088], [3.275, 2.939, 20.352], [10.086, 5.497, 22.942], [1.335, 4.378, 23.227], [3.089, 0.241, 22.939], [3.087, 5.488, 22.933], [4.721, 6.895, 21.064], [10.089, 0.246, 22.931], [6.805, 1.091, 15.91], [5.149, 5.544, 19.594], [6.589, 6.964, 24.324], [1.337, 0.563, 24.752], [4.944, 4.134, 21.13], [4.606, 0.447, 19.246], [1.334, 3.005, 24.702], [8.314, 9.041, 21.056], [3.306, 4.798, 19.324], [4.834, 3.007, 24.706], [9.899, 2.784, 20.567], [3.087, 2.963, 22.745], [4.608, 0.031, 17.189], [8.11, 2.11, 17.201], [8.336, 5.817, 24.758], [4.232, 2.373, 18.466], [5.022, 7.221, 18.508], [1.668, 6.809, 20.601], [3.149, 9.258, 18.97], [10.088, 8.22, 22.745], [6.588, 8.218, 22.741], [6.387, 8.174, 20.657], [10.089, 6.967, 24.33], [4.838, 5.815, 24.747], [4.756, 9.499, 21.079], [10.089, 2.97, 22.744], [8.346, 4.102, 21.094], [3.089, 6.962, 24.32], [3.088, 8.214, 22.736], [10.09, 1.713, 24.325], [6.59, 0.246, 22.934], [6.589, 1.711, 24.329], [6.628, 2.774, 20.596], [8.256, 1.52, 21.032], [8.339, 0.564, 24.751], [1.338, 9.628, 23.223], [3.088, 1.712, 24.33], [10.327, 7.751, 20.711], [6.822, 1.469, 18.957], [8.338, 8.259, 24.697], [3.176, 8.133, 20.657], [4.837, 8.256, 24.695], [8.34, 3.005, 24.699], [4.838, 4.374, 23.226], [6.589, 5.493, 22.935], [8.338, 4.38, 23.229], [4.917, 1.669, 20.862], [10.036, 8.849, 19.091], [9.092, 3.303, 18.704], [1.34, 8.257, 24.696], [4.84, 9.628, 23.223], [6.979, 8.87, 16.254], [5.212, 8.625, 17.146], [1.34, 5.816, 24.753], [2.552, 1.092, 19.767], [6.583, 2.966, 22.748], [0.952, 9.671, 16.933], [10.454, 7.08, 15.609], [9.629, 2.112, 16.018], [6.496, 4.174, 19.027], [1.424, 5.431, 18.912], [5.116, 0.352, 12.816], [8.694, 5.169, 15.134], [8.287, 5.273, 18.943], [10.038, 5.966, 19.764], [9.157, 8.478, 16.94], [1.293, 3.894, 17.685], [5.52, 2.602, 12.001], [8.934, 10.008, 15.086], [6.88, 4.082, 13.639], [1.73, 6.904, 17.656], [0.756, 4.475, 15.246], [6.888, 3.549, 16.299], [3.373, 4.162, 15.941], [0.278, 0.784, 15.181], [4.621, 2.224, 16.332], [1.819, 7.973, 15.934], [2.268, 6.525, 14.17], [4.282, 5.994, 14.539], [1.281, 3.687, 20.744]]}, "structure_after_r2SCAN": {"cell_angstrom": [10.5, 10.5, 30.0], "elements": "O O Si O Si Si Si O O O O Si O O O O O O O Si O Si O Si O Si Si O O Si O Si O O O O O Si O O Si O Si Si O O Si O O O O Si Si O O O Si O Si O O O O O O O O Si O Si Si O Hf O O Hf O Hf O O Hf O Hf O O O O O Hf Hf O O Hf O O O O Hf O O Hf O O O O O O O Hf Hf O O O O Hf O Hf O Hf Hf O O Hf Hf Hf O O Hf O O Hf O Hf O O O O Hf O Hf O O O O O O O Zr Zr O Zr O Y O O O O O O O O Zr Y Zr O Zr O", "tags": "01110001101101101001010101101101101111000100010111111011000110001001110122111111122221211221121121211211112212212122222112221121222221112211212111111111111111111111111", "positions_angstrom": [[1.367, 3.552, 9.273], [7.926, 6.584, 17.358], [6.707, 5.126, 9.81], [4.974, 7.027, 13.03], [2.68, 0.043, 7.478], [1.785, 3.06, 7.777], [7.221, 2.867, 6.162], [8.398, -0.019, 17.553], [5.671, 6.108, 10.566], [1.906, 1.447, 7.71], [6.482, 0.325, 11.319], [3.972, 3.066, 12.589], [5.672, 4.278, 8.865], [3.422, 9.785, 12.775], [6.693, 8.269, 11.417], [3.459, 10.0, 8.824], [10.357, 6.05, 12.979], [0.466, 3.497, 6.852], [2.461, 7.602, 8.804], [7.13, 4.727, 15.1], [6.526, 1.433, 5.761], [1.902, 9.275, 12.763], [8.234, 2.994, 7.514], [7.395, 9.605, 10.832], [9.153, 5.465, 6.784], [5.354, 7.369, 11.515], [7.118, 10.232, 15.181], [6.089, 9.77, 6.995], [8.953, 9.436, 11.267], [1.524, 3.622, 15.916], [8.081, 5.749, 9.102], [10.348, 10.112, 10.767], [0.139, 3.419, 11.597], [5.876, 3.805, 6.375], [-0.133, 1.467, 13.327], [1.035, 10.247, 11.842], [2.805, 2.88, 11.458], [1.543, 3.793, 10.891], [10.291, 7.312, 8.097], [7.688, 7.738, 7.572], [4.943, 3.433, 7.685], [8.213, 2.29, 12.289], [8.811, 6.591, 7.905], [9.366, 3.856, 6.632], [3.839, 0.305, 6.33], [4.062, 8.197, 10.902], [5.399, 0.698, 6.727], [1.841, 5.323, 11.403], [1.359, 9.356, 14.311], [3.993, 1.891, 13.737], [3.696, 7.665, 15.818], [10.059, 5.7, 14.536], [6.958, 3.284, 12.253], [5.242, 8.067, 8.785], [7.303, 4.258, 11.034], [5.864, 5.665, 15.44], [3.756, 8.474, 9.356], [8.5, 3.417, 5.242], [6.584, 8.789, 8.162], [1.734, 1.982, 15.661], [1.612, 7.851, 12.031], [1.533, 9.385, 7.181], [3.312, 3.668, 7.475], [7.314, 9.8, 9.211], [6.155, 10.024, 13.909], [0.505, 9.265, 9.574], [5.182, 1.82, 7.917], [9.79, 2.089, 11.956], [3.997, 4.53, 13.123], [1.395, 6.362, 12.582], [1.046, 8.33, 8.36], [9.935, 1.175, 10.598], [7.871, 9.383, 23.058], [4.373, 0.319, 24.585], [9.875, 0.791, 19.617], [7.875, -0.125, 19.452], [0.842, 9.059, 20.849], [0.77, 10.023, 18.92], [6.717, 6.222, 19.904], [6.02, 9.293, 18.931], [2.823, 2.751, 20.224], [9.618, 5.251, 22.776], [0.866, 4.132, 23.062], [2.621, -0.005, 22.773], [2.619, 5.242, 22.767], [4.266, 6.654, 20.902], [9.621, 0.0, 22.765], [6.591, 1.163, 15.788], [4.691, 5.326, 19.41], [6.121, 6.718, 24.158], [0.869, 0.317, 24.586], [4.509, 3.914, 20.95], [4.056, 0.222, 19.118], [0.866, 2.759, 24.536], [7.862, 8.8, 20.879], [2.842, 4.584, 19.181], [4.366, 2.761, 24.54], [9.453, 2.589, 20.462], [2.618, 2.717, 22.58], [4.251, -0.194, 17.048], [7.944, 1.993, 17.135], [7.868, 5.571, 24.592], [3.725, 2.131, 18.307], [4.67, 7.083, 18.419], [1.173, 6.582, 20.468], [2.66, 9.081, 18.847], [9.619, 7.974, 22.579], [6.12, 7.972, 22.575], [5.936, 7.918, 20.466], [9.62, 6.721, 24.164], [4.37, 5.569, 24.581], [4.289, 9.252, 20.902], [9.621, 2.724, 22.578], [7.865, 3.875, 20.948], [2.621, 6.716, 24.154], [2.62, 7.968, 22.571], [9.622, 1.467, 24.16], [6.122, -0.0, 22.768], [6.121, 1.465, 24.163], [6.21, 2.577, 20.419], [7.804, 1.29, 20.918], [7.871, 0.318, 24.586], [0.87, 9.382, 23.057], [2.62, 1.466, 24.164], [9.825, 7.518, 20.532], [6.56, 1.362, 18.757], [7.87, 8.013, 24.531], [2.705, 7.886, 20.503], [4.369, 8.01, 24.529], [7.872, 2.759, 24.533], [4.37, 4.128, 23.061], [6.121, 5.247, 22.77], [7.87, 4.134, 23.063], [4.504, 1.441, 20.666], [9.632, 8.643, 18.923], [8.824, 3.189, 18.627], [0.872, 8.011, 24.53], [4.371, 9.382, 23.057], [6.751, 8.886, 16.087], [5.068, 8.49, 17.066], [0.872, 5.57, 24.587], [2.083, 0.905, 19.684], [6.115, 2.72, 22.582], [0.65, 9.572, 16.824], [10.338, 7.05, 15.44], [9.578, 1.915, 16.095], [6.036, 3.974, 18.817], [0.957, 5.256, 18.757], [5.028, 0.386, 12.648], [8.481, 5.486, 14.67], [7.811, 5.085, 18.546], [9.54, 5.791, 19.498], [8.904, 8.372, 16.728], [0.893, 3.848, 17.391], [5.453, 2.61, 11.922], [8.72, 10.013, 14.944], [6.75, 3.848, 13.761], [1.423, 6.771, 17.583], [0.468, 4.403, 14.928], [7.389, 3.857, 16.448], [3.084, 4.138, 15.779], [0.09, 0.645, 15.078], [4.0, 1.95, 16.16], [1.653, 7.904, 15.916], [2.14, 6.476, 14.065], [4.136, 5.95, 14.482], [0.837, 3.506, 20.629]]}, "run_times": ["melt and quench of 2 cells with the learned potential PET-MAD, 64 runs (167 atoms): 2,131 to 6,857 s each on 4 vCPUs (AMD EPYC, Intel Xeon).", "r²SCAN relaxation, 127 runs (167 atoms): 118 to 1,053 s each on 16 vCPUs (AMD EPYC, Intel Xeon).", "HSE06 single point, 4 runs (167 atoms): 379 to 1,100 s each on 16 vCPUs (AMD EPYC)."]}